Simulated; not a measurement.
{"material": "amorphous Si₃₇Ge₁₀Te₅₃", "nominal_atomic_percent": {"Ge": 10.0, "Si": 37.0, "Te": 53.0}, "how_its_cells_were_made": "A learned potential (a NEP) cooled 6 melts of about 100 atoms (starting temperature 1200 K) at 0.7 K/ps, under 0.3 GPa, and another, PET-MAD, annealed them. VASP, in r²SCAN+rVV10 without spin, then relaxed each glass's atoms and volume at 0 K. The melts were cooled under a load, which was chosen to bring six trial glasses near their measured densities. So fast a quench leaves more disorder than a real glass has, and the composition may really crystallise or unmix.", "cell": "Number 4 of 6. One cell's values scatter about the glass's.", "atoms_in_the_cell": {"Ge": 10, "Si": 37, "Te": 53}, "structure": {"method": "A learned potential's quench, last relaxed in r²SCAN+rVV10 by our DFT code.", "cubic_cell_side_angstrom": 14.799, "positions_angstrom": {"Ge": [[12.97, 13.93, 4.16], [13.99, 0.01, 14.52], [3.2, 2.19, 0.54], [11.2, 6.56, 14.05], [6.56, 9.34, 0.28], [1.37, 5.6, 13.79], [6.23, 3.86, 13.11], [2.31, 10.77, 1.66], [2.18, 2.18, 10.53], [14.3, 3.68, 6.44]], "Si": [[5.64, 14.01, 1.74], [6.73, 1.56, 13.57], [1.07, 5.55, 6.1], [0.34, 0.47, 10.69], [0.13, 14.65, 6.69], [11.31, 10.8, 6.31], [13.61, 2.37, 14.38], [7.72, 5.55, 7.5], [14.1, 8.48, 5.96], [10.02, 5.51, 6.98], [4.69, 13.15, 14.58], [6.27, 11.48, 14.01], [14.11, 10.71, 14.35], [4.61, 7.04, 5.37], [12.02, 11.8, 13.95], [10.75, 5.35, 4.73], [3.0, 8.8, 5.14], [14.51, 13.75, 12.41], [0.15, 10.61, 6.5], [6.64, 11.37, 11.68], [2.8, 9.15, 12.54], [13.88, 8.6, 13.33], [9.98, 3.2, 13.71], [7.91, 13.16, 6.56], [11.7, 8.55, 5.94], [2.4, 12.75, 0.3], [5.7, 9.17, 2.57], [3.83, 10.36, 3.53], [9.8, 10.9, 13.77], [5.18, 14.73, 12.88], [4.68, 8.11, 11.59], [1.02, 12.08, 13.35], [13.39, 3.08, 12.13], [4.77, 12.34, 4.51], [5.91, 4.49, 10.78], [9.12, 2.18, 6.86], [6.69, 12.49, 3.26]], "Te": [[6.81, 1.43, 1.32], [5.45, 12.46, 6.94], [9.24, 9.01, 0.52], [10.61, 1.93, 4.78], [0.75, 3.53, 0.78], [0.66, 4.32, 11.43], [3.08, 8.69, 0.22], [0.73, 8.14, 11.51], [13.16, 4.78, 4.22], [5.54, 9.85, 9.96], [8.34, 12.82, 14.62], [1.1, 1.74, 5.37], [11.73, 8.43, 12.1], [11.49, 11.7, 4.0], [1.21, 13.74, 8.81], [11.78, 13.82, 0.67], [9.0, 1.26, 12.46], [2.8, 0.91, 12.87], [3.53, 4.9, 6.15], [6.51, 7.52, 13.2], [8.25, 4.77, 14.59], [5.3, 6.7, 2.95], [9.01, 10.99, 7.34], [11.32, 4.58, 12.0], [0.02, 7.02, 7.9], [7.69, 10.21, 3.71], [2.82, 11.48, 11.65], [12.83, 1.46, 10.29], [6.14, 13.71, 10.8], [8.79, 0.07, 8.22], [12.4, 14.65, 6.78], [11.02, 7.5, 8.13], [12.4, 12.59, 11.6], [1.07, 14.5, 1.56], [13.11, 11.06, 8.16], [10.65, 3.49, 8.35], [7.91, 5.85, 10.05], [3.87, 6.02, 10.47], [2.5, 10.06, 7.31], [9.17, 3.92, 3.4], [14.55, 10.48, 2.05], [3.92, 14.55, 3.58], [6.89, 3.38, 6.51], [13.79, 6.77, 0.26], [0.6, 12.69, 5.0], [8.25, 14.14, 4.28], [5.49, 2.31, 9.85], [0.93, 7.41, 4.19], [4.17, 4.59, 14.54], [9.06, 10.63, 11.36], [11.57, 3.03, 0.9], [6.56, 7.72, 6.79], [10.54, 7.72, 3.88]]}}, "density": {"method": "The volume that VASP's r²SCAN+rVV10 gave after the learned potential's quench.", "known_error": "It was about 4% under the measured density in 32 chalcogenide glasses and films.", "g_per_cm3": 4.37}, "thermal_conductivity": {"method": "Calculated by the harmonic theory of Allen and Feldman, in r²SCAN+rVV10 without spin, by our plane-wave PAW DFT code. That relaxed the cell's atoms again at its volume, to 0.003 eV/Å, and found its force constants by perturbation theory, at 300 eV and Γ. They were interpolated to 4×4×4 wavevectors, with the long-ranged forces of the Born charges. A mode's diffusivity sums its couplings to the others by the heat flux, and we gave that sum's delta function a Gaussian's standard deviation of 0.41 meV, which is four spacings of the lower half of the modes. The modes have Bose–Einstein statistics, and the structure is frozen at every temperature. Anharmonicity, the long free paths of sound waves, any electrons' heat and a film's interfaces are left out.", "known_error": "It usually reads low, and it failed its check on changes. For about 35 chalcogenide glasses and films at room temperature, it gave a median of about 0.75 of the measured value, and 0.6 to 1.15 for eight in ten. Most bulk selenides read about 0.7, as did Ge₂Sb₂Te₅, the best-measured film, while one laboratory's films and two Te-rich glasses mostly read high. It followed the changes among bulk Ge–Ga–Se glasses, but among like tellurides it did worse than assuming none. Other temperatures are unchecked, and many such glasses soften or crystallise below 600 K.", "at_300_k_w_per_m_k": 0.135, "along_x_y_and_z_at_300_k_w_per_m_k": [0.168, 0.155, 0.0815], "by_temperature_w_per_m_k": {"100 K": 0.12, "150 K": 0.128, "200 K": 0.131, "250 K": 0.134, "300 K": 0.135, "400 K": 0.136, "500 K": 0.137, "600 K": 0.137}}, "dielectric_response": {"method": "Perturbation theory in r²SCAN+rVV10 by our DFT code, on one shifted k-point, with the ions' part from the harmonic modes at Γ. One soft mode can dominate that part in a cell.", "known_error": "These weren't checked against measurements, and defect levels in a quenched cell's gap can inflate them. In 99 chalcogenide cells the electronic constant was a median 6% above that of a method in VASP, and the static one 9%. In this cell, the program warned that the k-points may be too few for this response.", "electronic_dielectric_constant": 9.48, "static_dielectric_constant": 12.4, "mean_born_charges_e": {"Ge": 1.58, "Si": 1.27, "Te": -1.18}}, "run_times": ["r²SCAN+rVV10 relaxation, perturbation theory with a field and Allen–Feldman sums in our DFT code (100 atoms): 805 s on 16 vCPUs (AMD EPYC)."]}